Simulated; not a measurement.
{"formula": "Ba2Ca3InAl5", "space_group": "P-6m2", "property": "plasma frequency and Fermi velocity", "method": {"name": "r²SCAN", "program": "The DFT code and BoltzTraP2 26.3.1", "known_error": "In our tests on 28 metals, its plasma frequencies missed the measured ones by 13% in the median and were mostly too high, most of all in the magnets Fe and FeSn, at 1.7 and 2.6 times the measured."}, "notes": ["BoltzTraP2 interpolated the bands from 392 irreducible k-points. The sums over the Fermi surface are at 300 K, without spin–orbit coupling. The plasma frequency is Drude's, unscreened. All electrons are taken to have one mean free path λ, which isn't calculated. Correlations that make electrons heavier are left out."], "values": {"plasma_frequency_eV": 2.53, "rms_fermi_velocity_1e5_m_per_s": 3.69, "resistivity_times_mean_free_path_1e-16_ohm_m2": 30.9, "lowest_plasma_frequency_eV": 2.43, "highest_plasma_frequency_eV": 2.58, "resistivity_times_mean_free_path_along_best_axis_1e-16_ohm_m2": 29.8, "resistivity_times_mean_free_path_along_worst_axis_1e-16_ohm_m2": 31.5}, "structure": {"cell": {"a": 5.77, "c": 10.803}, "sites": [["Ba", "2g", 0, 0, 0.1915], ["Ca", "1c", "1/3", "2/3", 0], ["Ca", "2i", "2/3", "1/3", 0.3357], ["In", "1e", "2/3", "1/3", 0], ["Al", "2h", "1/3", "2/3", 0.3065], ["Al", "3k", 0.1618, 0.8382, 0.5]], "relaxed_in": "r²SCAN", "starting_structure": "a calculated one from the Open Quantum Materials Database"}, "ground_state": {"method": "r²SCAN", "program": "dft", "energy_above_hull_meV_per_atom": 9, "magnetic_order": "none"}, "notes_on_the_results": {"notes": ["The plasma frequency is 2.58 eV in the ab plane and 2.43 along c, with a root mean square of 2.53. On their own k-mesh, these sums have 0.51 states per eV and atom at the Fermi level.", "The resistivity times λ is 31.5 × 10⁻¹⁶ Ω m² in the ab plane and 29.8 along c, with a harmonic mean of 30.9."]}, "run_times": {"this_property": ["r²SCAN single point with band energies (11 atoms, 196 k-points, bands at 30 k-points): 20 s on 4 vCPUs (AMD EPYC).", "r²SCAN single point with band energies, 6 runs (11 atoms, 196 k-points): from 11 s (bands at 76 k-points) to 27 s (bands at 320 k-points) on 16 vCPUs (AMD EPYC), summing to 1.9 min.", "BoltzTraP2, band interpolation and Boltzmann transport, 4 runs (11 atoms, 6 bands): from 3 s (30 irreducible k-points) to 4 s (392 irreducible k-points) on 4 vCPUs (AMD EPYC), summing to 13 s.", "Together these used 32 vCPU-minutes."]}}